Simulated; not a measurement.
{"formula": "Y5RuZn4", "space_group": "P4/mmm", "property": "relaxed structure and formation energy", "method": {"name": "r²SCAN", "program": "dft", "known_error": "On alloys and other crystals with few anions or none in our tests, it missed measured formation enthalpies by 0.05 eV per atom and volumes by 1.5% on average. Its competing phases and elements may have used any of our builds. Put on one zero, their energies agreed within 0.13 meV per atom in nine of ten, but about one magnetic run in fifty ended in another state."}, "notes": ["A learned potential took the relaxation's first steps, and DFT finished it. No distortion of lower symmetry was looked for, except any that an order of spins or orbitals brings, so the crystal may be unstable against one.", "The hull is built from a list of measured and predicted phases of these elements, in the same method. Most of those were relaxed by a learned potential and then loosely by DFT, which in a few left the potential's cell as it was.", "In our tests the cohesive energies of 22 transition metals missed by 0.4 eV per atom on average, and a compound carries its elements' errors in proportion.", "The states at the Fermi level are averaged over about 0.1 eV.", "A label such as Y1 counts that element's sites, in the structure's order.", "The formation energy is relative to hcp Y (ferromagnetic in r²SCAN, unlike the real metal; the moments lower that metal by about 40 meV per Y atom), hcp Ru and hcp Zn.", "Our list of phases has no other structure of this formula, so none was compared."], "values": {"formation_energy_eV_per_atom": -0.39, "energy_above_hull_meV_per_atom": 14, "cohesive_energy_eV_per_atom": 3.67, "band_gap_eV": 0.0, "states_at_fermi_level_per_eV_per_atom": 0.78, "unenhanced_sommerfeld_coefficient_mJ_per_K2_per_mol_of_atoms": 1.83, "density_g_per_cm3": 6.08, "volume_Å3_per_atom": 22.03, "magnetic_order": "none", "dimensions_of_bonding": 3, "is_polar": false, "nearest_neighbours_Å": {"Y–Ru": 2.97, "Y–Zn": 3.06}, "neighbours": {"Y1": "8 Zn at 3.07 Å and 6 Y (4 at 3.52 and 2 at 3.62 Å)", "Y2": "8 Zn (4 at 3.06 and 4 at 3.08 Å) and 6 Y (4 at 3.52, 1 at 3.62 and 1 at 3.66 Å)", "Y3": "4 Ru at 2.97 Å, 4 Zn at 3.12 Å and 6 Y (1 at 3.24, 4 at 3.52 and 1 at 3.66 Å)", "Ru": "8 Y at 2.97 Å and 2 Zn at 3.50 Å", "Zn1": "8 Y (4 at 3.07 and 4 at 3.08 Å)", "Zn2": "8 Y (4 at 3.06 and 4 at 3.12 Å) and 1 Ru at 3.50 Å"}, "shortest_distances_of_other_pairs_Å": {"Ru–Ru": 3.52, "Zn–Zn": 3.52}, "lowest_mixture_of_other_formulas": [{"formula": "Y6RuZn5", "space_group": "Cmmm", "share_of_atoms": 0.8, "formation_energy_eV_per_atom": -0.405, "structure_is_from": "Alexandria"}, {"formula": "Y3RuZn2", "space_group": "Cmmm", "share_of_atoms": 0.2, "formation_energy_eV_per_atom": -0.401, "structure_is_by_analogy": true}], "energy_above_that_mixture_meV_per_atom": 14}, "structure": {"cell": {"a": 3.518, "c": 17.795}, "sites": [["Y", "1a", 0, 0, 0], ["Y", "2g", 0, 0, 0.2033], ["Y", "2g", 0, 0, 0.409], ["Ru", "1d", 0.5, 0.5, 0.5], ["Zn", "2h", 0.5, 0.5, 0.1012], ["Zn", "2h", 0.5, 0.5, 0.3035]], "relaxed_in": "r²SCAN", "before_relaxation": {"source": "a calculated one from the Alexandria database", "space_group": "P4/mmm", "cell": {"a": 3.533, "c": 17.901}, "sites": [["Y", "1a", 0, 0, 0], ["Y", "2g", 0, 0, 0.2024], ["Y", "2g", 0, 0, 0.4086], ["Ru", "1d", 0.5, 0.5, 0.5], ["Zn", "2h", 0.5, 0.5, 0.1012], ["Zn", "2h", 0.5, 0.5, 0.3025]]}}, "notes_on_the_results": {"notes": ["No lower state came from starting with parallel or opposed spins. The first, coarse run had moments, which died in the relaxation."]}, "run_times": {"relaxation_and_ground_state": ["The learned potential PET-MAD, first guess at the structure, which DFT may not use (10 atoms): 11 s on 4 vCPUs (AMD EPYC).", "r²SCAN single point, 9 runs (10 atoms): from 10 s (144 k-points, light settings) to 26 s (144 k-points, spin-polarised, light settings) on 4 vCPUs (AMD EPYC), summing to 2.6 min.", "r²SCAN single point, 4 runs (20 atoms, spin-polarised, light settings): from 9 s (81 k-points) to 21 s (72 k-points) on 16 vCPUs (AMD EPYC), summing to 64 s.", "r²SCAN relaxation, 2 runs (10 atoms, 256 k-points, spin-polarised, 4 steps): 21 to 26 s each on 16 vCPUs (AMD EPYC).", "r²SCAN single point with band energies (10 atoms, 256 k-points, bands at 130 k-points): 6 s on 16 vCPUs (AMD EPYC).", "Together these used 43 vCPU-minutes."]}}